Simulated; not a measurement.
{"formula": "CsI2Br", "space_group": "Pnma", "property": "band gap", "method": {"name": "HSE06, without phonons or spin–orbit coupling, but for the values that name the coupling", "program": "dft", "known_error": "In our tests on 150 semiconductors to which it gave 1 to 4 eV, HSE06 missed the measured gap by 0.3 eV on average, and was up to about 1 eV too narrow in ionic ones."}, "notes": ["HSE06's band edges were sought on its k-mesh, at points where the ground state's bands lie at or near their edges, and where its own levels pointed to a narrower gap. So a place that symmetry doesn't fix is usually taken from those bands, and is only rough.", "The change that spin–orbit coupling makes to the gap is from HSE06 made self-consistent with it.", "In our tests on 16 gaps under 4 eV, HSE06 with the coupling was 0.2 eV narrower than measured on average, and it can be 1 eV narrower in an ionic crystal.", "Coordinates of k are in the reciprocal axes of the conventional cell."], "values": {"band_gap_eV": 2.82, "gap_type": "indirect", "valence_top_at": "near k = (0, 0.3, 0)", "conduction_bottom_at": "zone-boundary point k = (0, 0, 0.5)", "least_direct_gap_eV": 2.87, "least_direct_gap_at": "zone-boundary point k = (0, 0, 0.5)", "band_gap_with_spin_orbit_eV": 2.62, "gap_type_with_spin_orbit": "direct, or nearly so", "least_direct_gap_with_spin_orbit_eV": 2.62}, "structure": {"cell": {"a": 10.803, "b": 6.544, "c": 9.627}, "sites": [["Cs", "4c", 0.1642, 0.25, 0.0456], ["I", "4c", 0.1277, 0.25, 0.5476], ["I", "4c", 0.4254, 0.25, 0.7653], ["Br", "4c", 0.3365, 0.25, 0.3632]], "relaxed_in": "r²SCAN+rVV10", "starting_structure": "a calculated one from the Materials Project"}, "ground_state": {"method": "r²SCAN+rVV10", "program": "dft", "energy_above_hull_meV_per_atom": 0, "band_gap_eV": 2.17, "band_gap_with_spin_orbit_eV": 1.99, "magnetic_order": "none"}, "run_times": {"this_property": ["HSE06 single point with band energies (16 atoms, 16 k-points, bands at 4 k-points): 26 s on 32 vCPUs (AMD EPYC).", "HSE06 single point with band energies (16 atoms, 8 k-points, bands at 3 k-points): 31 s on 16 vCPUs (AMD EPYC).", "HSE06+SOC single point with band energies (16 atoms, 8 k-points, bands at 3 k-points): 86 s on 32 vCPUs (Intel Xeon).", "Together these used 68 vCPU-minutes."]}}